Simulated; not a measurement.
{"what": "The passage of one Pb atom through monolayer 1T-TiS₂ with one S vacancy in the upper face.", "series": ["Metals through monolayer 1T-TiS₂ with one S vacancy in the upper face (the metal changes)", "Pb through openings in monolayer 1T-TiS₂ (the opening changes)", "Pb through sheets with one chalcogen vacancy in the upper face (the sheet changes)"], "method": "Plane-wave PAW DFT in our DFT code, with a smooth cutoff about 360 eV, Gaussian smearing of 0.05 eV, a dipole correction and a search for lower electronic states at each minimum and top. Structures, and every value that names no other method, are from r²SCAN+rVV10 on a shifted 2×2 k-mesh, at its own lattice constant. The values of HSE06+rVV10, rev-vdW-DF2, RPBE are single points at those structures, and not their own minima or saddles. HSE06's rVV10 has our DFT code's own fitted damping. RPBE has no dispersion. Each value under energies includes the change that r²SCAN+rVV10 gave on a shifted 4×4 k-mesh. The periodic cell is neutral, with one guest, and the sheet free-standing, with no substrate, metal film or field. Energies are static, with no zero-point or thermal terms, and with collinear spin and no spin–orbit coupling.", "search": "The learned potential PET-MAD-S 1.6 proposed the structures: it dropped the atom on up to ten spots of each face (or of one, where they're alike) and put it at 16 random places in the sheet, all within 2.6 Å of the defect's middle, and relaxed 15 ways through, of which 2 had their minima relaxed in DFT. The minima and tops given here were then relaxed in r²SCAN+rVV10, with every atom free and the cell fixed, the tops by a climbing elastic band. The atom was also dropped into the widest channel in r²SCAN+rVV10 itself. The path is the lowest over all those hops, which may be joined through copies by symmetry. Hops that looked far lower than the highest weren't climbed. No path was tried on which the atom stays behind in place of one of the sheet's, so a lower route may exist. The landings and the path were chosen on the coarser k-mesh. In choosing the deepest minimum, three more within 0.15 eV of the lowest were also compared on the finer one.", "lab_check": "The barriers are unchecked, as we found no measured one for a metal's passage through a known opening. Against related measurements, mostly on supported sheets or bulk crystals, r²SCAN+rVV10 missed two of our marks. Taking a top under the free atom's energy plus 0.3 eV as passable, it gave 4 of 5 reported outcomes (3 of them inferred with DFT's help), but not the only one that was blocked, Au at bilayer silica. For K on graphene it gave a binding 46% (0.46 eV) stronger, and a height just over 7% lower, than those on graphite, against marks of 25% and 7%. It met our marks on 6 bond lengths in graphene's holes (1.2% off on average; 4 are EXAFS fits of N-doped carbon powders) and on adatoms' sites and magnetism (5 of 6 right, but not Co's site).", "known_errors": "The search can miss a lower path or minimum. A second one, with other random starts and twice the effort, moved 5 of 58 random cases' barriers by over 0.1 eV: one down by 0.4 eV (53%), and four up by 8 to 14%. Another learned potential led DFT to a barrier over 0.1 eV lower in 2 of 27 (by 4 to 5%), and to such a deeper minimum in 1 of 28 (by 7% of its binding). Cells about twice as large moved 10 barriers by 0.05 eV on average (1.5% of their mean, but 45% of the smallest), and their binding energies by up to 7%, though the cases that depend most on the k-mesh weren't among them. In 4 cases VASP, on the same structures, differed by up to 0.02 eV in the barrier (at most 8%) and up to 0.13 eV in the binding energy (29% of that one).", "definitions": "A minimum counts if the guest has pulled none of the sheet's atoms from its place and lies within 3.4 Å of the defect's axis, or else only where no other was found. A landing is the lowest such one that an atom dropped from that side relaxed into, which can lie within the sheet, or at which the proposed paths stopped at over 1.9 Å from the middle on that side, if the way from there has the same top. A barrier is the path's top over that landing, so it leaves out the energy to get away again afterwards. The binding energy is the free atom's and the empty sheet's, less that of the deepest minimum that counts, which needn't lie on the path. A height is over the sheet's middle plane, as that lies about the atom. The solid metal is fcc Pb.", "empty_sheet": {"cell": "Ti16S31", "unstrained_lattice_constant_A": 3.411, "faces_are_alike": false, "widest_straight_channel_radius_to_the_nuclei_A": 1.9, "cell_moment_muB": {"r²SCAN+rVV10": 1.98, "HSE06+rVV10": 2.0, "rev-vdW-DF2": 1.12, "RPBE": 1.4}, "work_function_of_the_upper_face_eV": 5.68, "about": "This is the lowest form that was found from starts near the plain cut. One whose atoms have hopped to other sites could be lower.", "largest_move_as_the_opening_relaxed_A": 0.4}, "free_atom_moment_muB": {"r²SCAN+rVV10": 2.0, "HSE06+rVV10": 2.0, "rev-vdW-DF2": 2.0, "RPBE": 2.0}, "outcome": "In r²SCAN+rVV10 the cell's moment is 1 μB at the upper landing and 4 at the top, so the barrier assumes that the spin changes freely on the way.", "energies": {"barrier_from_above_eV": {"r²SCAN+rVV10": 3.83, "HSE06+rVV10": 3.55, "rev-vdW-DF2": 3.59, "RPBE": 3.66}, "barrier_from_below_eV": {"r²SCAN+rVV10": 3.72, "HSE06+rVV10": 3.51, "rev-vdW-DF2": 3.4, "RPBE": 3.61}, "binding_energy_eV": {"r²SCAN+rVV10": 3.15, "HSE06+rVV10": 3.06, "rev-vdW-DF2": 3.31, "RPBE": 2.53}, "top_over_the_free_atom_eV": {"r²SCAN+rVV10": 0.67, "HSE06+rVV10": 0.49, "rev-vdW-DF2": 0.28, "RPBE": 1.13}, "deepest_minimum_over_the_solid_metal_eV": {"r²SCAN+rVV10": -0.05}, "top_over_the_solid_metal_eV": {"r²SCAN+rVV10": 3.77}, "deepest_minimum_over_an_adatom_on_the_perfect_sheet_eV": {"r²SCAN+rVV10": 0.13, "HSE06+rVV10": -0.04, "rev-vdW-DF2": 0.09, "RPBE": 0.23}, "top_over_an_adatom_on_the_perfect_sheet_eV": {"r²SCAN+rVV10": 3.96, "HSE06+rVV10": 3.51, "rev-vdW-DF2": 3.68, "RPBE": 3.89}}, "agreement": {"barrier_from_above": "The 4 functionals span 0.28 eV (7% of r²SCAN+rVV10's value), and agree on the sign.", "binding_energy": "The 4 functionals span 0.78 eV (25% of r²SCAN+rVV10's value), and agree on the sign.", "top_over_the_free_atom": "The 4 functionals span 0.85 eV (127% of r²SCAN+rVV10's value), and agree on the sign."}, "rates": {"about": "log₁₀ of the passages a second of an atom at the upper landing, by Arrhenius's law with an assumed, and not calculated, attempt frequency of 10¹³ per second. It leaves out getting away on the far side, and the atom's leaving by easier ways.", "at_100_C": {"r²SCAN+rVV10": -38.7, "HSE06+rVV10": -34.9, "rev-vdW-DF2": -35.5, "RPBE": -36.4, "spread_in_decades": 3.8}, "at_400_C": {"r²SCAN+rVV10": -15.7, "HSE06+rVV10": -13.6, "rev-vdW-DF2": -13.9, "RPBE": -14.4, "spread_in_decades": 2.1}}, "landing_from_above": {"height_A": 2.44, "nearest_neighbours_A": {"S": [2.78, 2.79], "Ti": [3.23, 3.23]}, "guest_hirshfeld_moment_muB": 0.09, "guest_bader_charge_e": 0.59, "largest_move_of_a_sheet_atom_A": 0.22, "cell_moment_muB": {"r²SCAN+rVV10": 1.26, "HSE06+rVV10": 2.0, "rev-vdW-DF2": 0.67, "RPBE": 0.95}, "about_the_moments": "On the finer k-mesh r²SCAN+rVV10 gives the cell 1.8 μB, so these moments, and the splitting of any levels, come partly from the coarser one.", "work_function_of_the_upper_face_eV": 5.3}, "landing_from_below": {"height_A": -3.22, "nearest_neighbours_A": {"S": [2.66, 2.66, 2.75], "Ti": [3.25]}, "guest_hirshfeld_moment_muB": 0.01, "guest_bader_charge_e": 1.06, "largest_move_of_a_sheet_atom_A": 0.34, "cell_moment_muB": {"r²SCAN+rVV10": 3.02, "HSE06+rVV10": 3.0, "rev-vdW-DF2": 2.71, "RPBE": 2.91}, "about_the_moments": "On the finer k-mesh r²SCAN+rVV10 gives the cell 3.8 μB, so these moments, and the splitting of any levels, come partly from the coarser one.", "work_function_of_the_upper_face_eV": 5.59}, "top_of_the_path": {"height_A": -1.59, "nearest_neighbours_A": {"S": [2.58, 2.59, 2.63]}, "guest_hirshfeld_moment_muB": 0.06, "guest_bader_charge_e": 1.0, "sheet_bonds_opened": ["S–Ti from 2.40 to 4.83 Å", "S–Ti from 2.40 to 4.84 Å"], "sheet_bonds_made": ["S–Ti from 4.01 to 2.26 Å"], "largest_move_of_a_sheet_atom_A": 1.96, "cell_moment_muB": {"r²SCAN+rVV10": 4.0, "HSE06+rVV10": 4.0, "rev-vdW-DF2": 1.3, "RPBE": 3.6}, "work_function_of_the_upper_face_eV": 5.45, "energy_of_bending_the_sheet_alone_eV": 4.4}, "path": {"about": "From above to below, in r²SCAN+rVV10, without the finer mesh. Energies count from the landing from above, and the images' include the smearing's entropy.", "steps": [{"minimum_eV": 0.0, "height_A": 2.44, "nearest_neighbours_A": {"S": [2.78, 2.79], "Ti": [3.23, 3.23]}}, {"hop": "not climbed, as it looked far lower than the highest"}, {"minimum_eV": 0.01, "height_A": 2.43, "nearest_neighbours_A": {"S": [2.79, 2.79], "Ti": [3.23, 3.23]}}, {"hop": "not climbed, as it looked far lower than the highest"}, {"minimum_eV": 2.13, "height_A": 0.51, "nearest_neighbours_A": {"S": [2.68, 2.68], "Ti": [2.94, 3.14, 3.14]}}, {"hop": "climbed", "top_eV": 3.82, "images_height_A": [0.51, -0.24, -1.59, -2.66, -3.21, -3.26, -3.22, -3.2, -3.14], "images_eV": [2.14, 2.52, 3.82, 2.39, 1.74, 1.41, 0.12, 0.36, 0.1], "images_cell_moment_muB": [4.0, 4.0, 4.0, 4.0, 4.0, 4.0, 4.0, 4.0, 3.9], "its_dips_relaxed": [{"minimum_eV": 0.11, "height_A": -3.22, "nearest_neighbours_A": {"S": [2.66, 2.66, 2.75], "Ti": [3.25]}}]}, {"minimum_eV": 0.1, "height_A": -3.14, "nearest_neighbours_A": {"S": [2.66, 2.66, 2.66]}}, {"hop": "not climbed, as it looked far lower than the highest"}, {"minimum_eV": 0.09, "height_A": -3.22, "nearest_neighbours_A": {"S": [2.66, 2.66, 2.75], "Ti": [3.25]}}], "crosses_this_far_from_the_axis_A": 1.3, "higher_paths_tops_eV": [4.35]}, "structures": {"about": "Cartesian positions in Å, from r²SCAN+rVV10, of the guest and of 24 of the sheet's atoms about its way.", "cell": [[13.645, 0.0, 0.0], [-6.822, 11.817, 0.0], [0.0, 0.0, 17.0]], "empty": ["Ti -1.99 1.11 -0.25", "S -1.68 -0.97 -1.39", "S -1.72 2.87 1.35", "S -3.55 2.06 -1.51", "Ti 1.76 -4.97 0.07", "Ti -0.02 -2.27 -0.25", "S 1.62 -2.92 1.35", "S 0.01 -4.10 -1.51", "Ti 2.00 1.15 -0.21", "S 3.35 0.04 1.37", "S 1.65 -0.95 -1.35", "Ti 0.01 3.92 -0.02", "S 1.71 2.89 1.37", "S 0.00 1.90 -1.35", "Ti 3.41 -1.94 -0.01", "S 3.41 -3.95 -1.38", "S 5.14 -0.98 -1.38", "S 3.56 2.05 -1.51", "S -3.34 0.03 1.36", "Ti -1.76 -4.99 0.05", "S 0.00 -5.90 1.46", "Ti -3.42 -1.97 0.00", "S -1.64 -2.91 1.36", "S -3.42 -3.96 -1.38"], "landing_from_above": ["Pb 0.68 -0.38 2.27", "Ti -1.93 1.12 -0.23", "S -1.70 -0.95 -1.45", "S -1.67 2.85 1.37", "S -3.54 2.04 -1.46", "Ti 1.71 -4.96 0.06", "Ti 0.00 -2.15 -0.35", "S 1.64 -2.84 1.36", "S 0.01 -4.11 -1.49", "Ti 1.85 1.07 -0.36", "S 3.28 0.00 1.35", "S 1.74 -1.01 -1.53", "Ti 0.00 3.95 -0.02", "S 1.66 2.80 1.33", "S -0.03 1.95 -1.46", "Ti 3.47 -2.00 -0.09", "S 3.42 -3.99 -1.40", "S 5.16 -0.97 -1.39", "S 3.56 2.04 -1.49", "S -3.31 0.02 1.37", "Ti -1.72 -4.97 0.09", "S 0.00 -5.87 1.51", "Ti -3.42 -1.97 -0.02", "S -1.60 -2.83 1.34", "S -3.39 -3.96 -1.37"], "landing_from_below": ["Pb 0.00 -1.87 -3.13", "Ti -1.98 1.23 -0.21", "S -1.63 -0.99 -1.22", "S -1.70 2.92 1.34", "S -3.55 2.06 -1.54", "Ti 1.80 -4.99 0.06", "Ti 0.00 -2.37 0.08", "S 1.73 -2.98 1.49", "S 0.00 -4.06 -1.47", "Ti 1.98 1.23 -0.21", "S 3.32 0.04 1.32", "S 1.63 -0.99 -1.22", "Ti 0.00 3.95 -0.07", "S 1.70 2.92 1.34", "S 0.00 1.92 -1.40", "Ti 3.52 -2.03 0.07", "S 3.42 -3.92 -1.40", "S 5.12 -1.00 -1.39", "S 3.55 2.06 -1.54", "S -3.32 0.04 1.32", "Ti -1.80 -4.99 0.06", "S 0.00 -5.91 1.42", "Ti -3.52 -2.03 0.07", "S -1.73 -2.98 1.49", "S -3.42 -3.92 -1.40"], "top_of_the_path": ["Pb 0.01 -1.61 -1.56", "Ti -2.11 1.15 -0.38", "S -2.41 -0.73 -1.86", "S -1.69 2.82 1.28", "S -3.70 2.17 -1.54", "Ti 2.09 -5.00 0.01", "Ti 0.00 -3.60 1.19", "S 2.02 -2.80 1.42", "S 0.00 -4.20 -1.07", "Ti 2.11 1.15 -0.38", "S 3.36 0.05 1.27", "S 2.42 -0.73 -1.87", "Ti 0.00 3.86 -0.09", "S 1.69 2.82 1.28", "S 0.00 1.70 -1.41", "Ti 3.67 -1.86 -0.18", "S 3.49 -3.92 -1.48", "S 5.34 -0.84 -1.44", "S 3.70 2.17 -1.55", "S -3.36 0.05 1.28", "Ti -2.10 -5.00 0.01", "S 0.00 -5.82 1.63", "Ti -3.65 -1.86 -0.17", "S -2.04 -2.82 1.44", "S -3.49 -3.92 -1.48"]}, "run_times": ["relaxation with r²SCAN+rVV10 in our DFT code (3 atoms): 6 s on 8 vCPUs (AMD EPYC).", "starting structures, relaxed by the learned potential PET-MAD-S 1.6 (47 atoms): 35 s on 4 vCPUs (AMD EPYC).", "r²SCAN+rVV10 relaxations in our DFT code, with searches for lower electronic states, 24 runs (47 to 48 atoms): 149 to 592 s each on 16 vCPUs (AMD EPYC, AMD EPYC 9755, Intel Xeon).", "a search for resting places and paths, by the learned potential PET-MAD-S 1.6 (48 atoms): 754 s on 8 vCPUs (AMD EPYC).", "r²SCAN+rVV10 climbing elastic band in our DFT code, with a search for lower electronic states at its top, 2 runs (48 atoms): 1,074 to 1,157 s each on 16 vCPUs (AMD EPYC, Intel Xeon).", "single points in our DFT code, with searches for lower electronic states, by r²SCAN+rVV10, rev-vdW-DF2, RPBE, 8 runs (1 to 48 atoms): 155 to 1,406 s each on 16 vCPUs (AMD EPYC, AMD EPYC 9755, Intel Xeon).", "HSE06+rVV10 single point in our DFT code, started from r²SCAN+rVV10's, with searches for lower electronic states, 4 runs (1 to 48 atoms): 32 to 66 s each on one H100.", "single points in our DFT code, with searches for lower electronic states, by r²SCAN+rVV10 (47 atoms): 461 s on 16 vCPUs (Intel Xeon).", "HSE06+rVV10 single point in our DFT code, started from r²SCAN+rVV10's, with searches for lower electronic states (47 atoms): 37 s on one H200.", "r²SCAN+rVV10 relaxation of the solid metal in our DFT code (1 atoms): 24 s on 8 vCPUs (Intel Xeon)."]}